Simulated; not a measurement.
{"formula": "Li4CoMnO6", "space_group": "C2", "property": "refractive index and optical absorption", "method": {"name": "r²SCAN+U by independent particles, moved to HSE06's gap, without excitons, local fields, phonons or spin–orbit coupling", "program": "dft", "known_error": "We have no test on magnets, and in our tests on 54 other crystals with direct gaps over 1.2 eV, it missed the refractive index measured below the gap by 3% on average."}, "notes": ["In a magnet one shift for all transitions is crude, and those within an ion's own shell, which colour many such crystals, are missing.", "The onsets share the error of HSE06's gap. In our tests on 44 magnetic insulators of 3d metals, HSE06 missed the measured gap, mostly an edge of absorption, by 0.7 eV on average, and was usually too wide.", "The remaining notes are on the crystal's structure and ground state.", "In our tests on oxides, the gap in r²SCAN with a U missed measured ones by 0.5 eV on average, and was about as often too wide as too narrow.", "r²SCAN+U can choose the wrong magnetic order, or give one to a crystal that really has none."], "caution": "The crystal's structure or ground state is in some doubt; see the notes after the results.", "values": {"refractive_index_at_long_wavelengths": 2.33, "electronic_permittivity": 5.41, "refractive_index_at_589_nm": 2.48, "refractive_index_at_589_nm_by_polarisation": {"at 4° from c": 2.31, "nearly perpendicular to the bc plane": 2.54, "along b": 2.58}, "birefringence_at_long_wavelengths": 0.217, "birefringence_at_589_nm": 0.275, "abbe_number": 10, "onset_of_direct_absorption_at_1_per_μm_eV": 3.01, "onset_above_band_gap_eV": 0.03, "onset_of_direct_absorption_at_10_per_μm_eV": 3.48, "direct_absorption_at_589_nm_per_μm": 0, "efficiency_of_an_ideal_solar_cell_0.5_μm_thick_by_direct_absorption_percent": 4.4}, "structure": {"cell": {"a": 4.9, "b": 8.432, "c": 4.99, "beta": 109.57}, "sites": [["Li", "2a", 0, 0, 0], ["Li", "2a", 0, 0.3225, 0], ["Li", "2a", 0, 0.6746, 0], ["Li", "2b", 0, 0.1658, 0.5], ["Co", "2b", 0, 0.8328, 0.5], ["Mn", "2b", 0, 0.496, 0.5], ["O", "4c", 0.2179, 0.6654, 0.7259], ["O", "4c", 0.2501, 0.4827, 0.2787], ["O", "4c", 0.2527, 0.3423, 0.7259]], "relaxed_in": "r²SCAN+U (U = 2.3 eV on Co and 1.7 eV on Mn)", "starting_structure": "a calculated one from the Open Quantum Materials Database"}, "ground_state": {"method": "r²SCAN+U", "program": "dft", "energy_above_hull_meV_per_atom": 4, "magnetic_order": "antiferromagnetic", "kind_of_order_is_decided_in_this_method": false}, "notes_on_the_results": {"notes": ["Every transition is moved up by 1.18 eV, which makes the least direct gap 2.99 eV, as in HSE06. That is also its band gap, to within 0.02 eV.", "The transition across r²SCAN+U's least direct gap is weak: its Kane energy 2|p|²/m is 0.03 eV, as a mean over polarisations. No transition at that point up to 3.0 eV higher has a mean Kane energy of 1 eV.", "Some polarisation reaches 1 per μm at 2.99 eV, and at 3.18 eV all of them do, a spread of 0.19 eV. The first polarisation lies at 35° from a and the last at 27° from c, 79° apart.", "Up to 10 eV, the mean ε₂, smoothed by 0.1 eV, has a peak of 8.1 at 5.5 eV.", "Sunlight (AM1.5G) offers 2.0 mA/cm² above the band gap of 2.98 eV, of which a film 500 nm thick on a mirror, with no reflection at its front, absorbs 1.8. With only the radiative loss of a perfect absorber with that gap, a film's efficiency would be 4.4%.", "The remaining notes are on the crystal's structure and ground state.", "The magnetic order is undecided, since the lowest states are too close to rank with confidence."]}, "run_times": {"this_property": ["HSE06 single point with band energies (24 atoms, 40 k-points, bands at 7 k-points, spin-polarised): 86 s on 16 vCPUs (Intel Xeon).", "r²SCAN+U single point with independent-particle optics (24 atoms, 224 k-points, 153 bands, k·p interpolation between the k-points, spin-polarised): 2.2 min on 16 vCPUs (Intel Xeon).", "r²SCAN+U single point with independent-particle optics (24 atoms, 224 k-points, 1 k-point for the optics, 51 empty bands, spin-polarised): 90 s on 16 vCPUs (Intel Xeon).", "Together these used 82 vCPU-minutes."]}}